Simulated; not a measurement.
{"formula": "CuBe2GaS4", "space_group": "I-42m", "property": "relaxed structure and formation energy", "method": {"name": "r²SCAN", "program": "dft", "known_error": "On compounds other than oxides and halides in our tests, it missed measured formation enthalpies by 0.06 eV per atom and volumes by 1.6% on average."}, "notes": ["A learned potential took the relaxation's first steps, and DFT finished it. No distortion of lower symmetry was looked for, except any that an order of spins or orbitals brings, so the crystal may be unstable against one.", "The hull is built from a list of measured and predicted phases of these elements, in the same method. Most of those were relaxed by a learned potential and then loosely by DFT, which in a few left the potential's cell as it was.", "In our tests the cohesive energies of 22 transition metals missed by 0.4 eV per atom on average, and a compound carries its elements' errors in proportion.", "The formation energy is relative to fcc Cu, hcp Be, α-Ga and orthorhombic S₈.", "Our list of phases has no other structure of this formula, so none was compared.", "r²SCAN puts Cu's and Ag's filled d levels too high, so such a compound's gap is typically 0.6 to 1.1 eV too narrow, and can close."], "values": {"formation_energy_eV_per_atom": -0.94, "energy_above_hull_meV_per_atom": 27, "cohesive_energy_eV_per_atom": 4.21, "band_gap_eV": 2.48, "gap_is_direct": false, "least_direct_gap_eV": 2.8, "density_g_per_cm3": 3.53, "volume_Å3_per_atom": 16.43, "magnetic_order": "none", "dimensions_of_bonding": 3, "is_polar": false, "nearest_neighbours_Å": {"Be–S": 2.14, "Cu–S": 2.27, "Ga–S": 2.27}, "neighbours": {"Cu": "4 S at 2.27 Å [CuS₄ tetrahedron, angles 104 to 112°]", "Be": "4 S at 2.14 Å [BeS₄ tetrahedron, angles 107 to 114°]", "Ga": "4 S at 2.27 Å [GaS₄ tetrahedron, angles 105 to 112°]", "S": "2 Be at 2.14 Å, 1 Cu at 2.27 Å and 1 Ga at 2.27 Å"}, "shortest_distances_of_other_pairs_Å": {"Cu–Ga": 3.59, "Be–Be": 3.59, "Cu–Be": 3.6, "Be–Ga": 3.6}, "lowest_mixture_of_other_formulas": [{"formula": "BeS", "space_group": "F-43m", "share_of_atoms": 0.5, "formation_energy_eV_per_atom": -1.222, "structure_is_from": "the Materials Project"}, {"formula": "CuGaS2", "space_group": "I-42d", "share_of_atoms": 0.5, "formation_energy_eV_per_atom": -0.712, "structure_is_from": "the Materials Project"}], "energy_above_that_mixture_meV_per_atom": 27}, "structure": {"cell": {"a": 5.076, "c": 10.202}, "sites": [["Cu", "2a", 0, 0, 0], ["Be", "4d", 0, 0.5, 0.25], ["Ga", "2b", 0, 0, 0.5], ["S", "8i", 0.2495, 0.2495, 0.1363]], "relaxed_in": "r²SCAN", "before_relaxation": {"source": "a calculated one, made by putting other elements into a structure from the Materials Project or the Crystallography Open Database and relaxing it with the learned potential PET-OMat", "space_group": "I-42m", "cell": {"a": 5.104, "c": 10.259}, "sites": [["Cu", "2a", 0, 0, 0], ["Be", "4d", 0, 0.5, 0.25], ["Ga", "2b", 0, 0, 0.5], ["S", "8i", 0.2488, 0.2488, 0.1374]]}}, "notes_on_the_results": {"notes": ["No moments survive from a start with parallel spins.", "The band gap is indirect, from Γ to the zone-boundary point k = (0, 0, 1). The least direct gap lies at a point near k = (0, 0, 0.13). Here k is in the reciprocal axes of the conventional cell."]}, "run_times": {"relaxation_and_ground_state": ["The learned potential PET-MAD, first guess at the structure, which DFT may not use (8 atoms): 12 s on 4 vCPUs (AMD EPYC).", "r²SCAN single point, 2 runs (8 atoms): 6 s (288 k-points) and 8 s (75 k-points, spin-polarised) on 4 vCPUs (AMD EPYC).", "r²SCAN relaxation (8 atoms, 75 k-points, 4 steps): 9 s on 4 vCPUs (AMD EPYC).", "r²SCAN single point with band energies, 3 runs (8 atoms, 75 k-points): from 3 s (bands at 5 k-points) to 7 s (bands at 55 k-points) on 4 vCPUs (AMD EPYC), summing to 15 s.", "Together these used 3.3 vCPU-minutes."]}}